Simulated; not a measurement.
{"formula": "YAu7Zn5", "space_group": "Imm2", "property": "plasma frequency and Fermi velocity", "method": {"name": "r²SCAN", "program": "The DFT code and BoltzTraP2 26.3.1", "known_error": "In our tests on 28 metals, its plasma frequencies missed the measured ones by 13% in the median and were mostly too high, most of all in the magnets Fe and FeSn, at 1.7 and 2.6 times the measured."}, "notes": ["BoltzTraP2 interpolated the bands from 407 irreducible k-points. The sums over the Fermi surface are at 300 K, without spin–orbit coupling. The plasma frequency is Drude's, unscreened. All electrons are taken to have one mean free path λ, which isn't calculated. Correlations that make electrons heavier are left out."], "values": {"plasma_frequency_eV": 4.98, "rms_fermi_velocity_1e5_m_per_s": 7.1, "resistivity_times_mean_free_path_1e-16_ohm_m2": 14.9, "lowest_plasma_frequency_eV": 4.69, "highest_plasma_frequency_eV": 5.19, "resistivity_times_mean_free_path_along_best_axis_1e-16_ohm_m2": 14.4, "resistivity_times_mean_free_path_along_worst_axis_1e-16_ohm_m2": 16.1}, "structure": {"cell": {"a": 5.228, "b": 9.299, "c": 9.084}, "sites": [["Y", "2a", 0, 0, 0], ["Au", "2a", 0, 0, 0.3319], ["Au", "2a", 0, 0, 0.6593], ["Au", "2b", 0, 0.5, 0.2821], ["Au", "4d", 0, 0.3088, 0.5217], ["Au", "4d", 0, 0.3387, 0.0045], ["Zn", "2b", 0, 0.5, 0.7445], ["Zn", "8e", 0.2483, 0.2505, 0.2641]], "relaxed_in": "r²SCAN", "starting_structure": "a calculated one from the Alexandria database"}, "ground_state": {"method": "r²SCAN", "program": "dft", "energy_above_hull_meV_per_atom": 15, "magnetic_order": "none"}, "notes_on_the_results": {"notes": ["The plasma frequency is 5.19 eV along c, 5.04 along a and 4.69 along b, with a root mean square of 4.98. On their own k-mesh, these sums have 0.32 states per eV and atom at the Fermi level.", "The resistivity times λ is 14.4 × 10⁻¹⁶ Ω m² along c, 14.5 along a and 16.1 along b, with a harmonic mean of 14.9."]}, "run_times": {"this_property": ["r²SCAN single point with band energies, 5 runs (13 atoms, 256 k-points): from 18 s (bands at 72 k-points) to 75 s (bands at 407 k-points) on 16 vCPUs, summing to 3.5 min.", "BoltzTraP2, band interpolation and Boltzmann transport, 3 runs (13 atoms, 7 bands): from 9 s (72 irreducible k-points) to 12 s (407 irreducible k-points) on 4 vCPUs (AMD EPYC), summing to 33 s.", "Together these used 58 vCPU-minutes."]}}